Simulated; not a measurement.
{"formula": "Cs2ZnGe3Te8", "space_group": "P2_12_12_1", "property": "a calculation that gave no result", "of": "the gap and the moments in HISS, a hybrid with two range separations", "method": {"name": "a middle-range hybrid, starting from the crystal as relaxed in r²SCAN+rVV10", "program": "dft", "in_general": "HISS has exact exchange only at middle range (Lucero et al., 2012). Spin–orbit coupling and zero-point motion are left out. Allowing for those, in our tests it usually beat HSE06 in main-group semiconductors above 1.5 eV (tetrahedral ones mostly within 0.3), copper and silver halides, and wide-gap ionic crystals, though there it stays too narrow. Narrower gaps were too wide, and transition-metal oxides' by up to 3 eV. The DFT code gives the levels and the moments, and our own scripts find the band edges among them."}, "notes": ["Its times may leave out other runs that it had begun."], "structure": {"cell": {"a": 8.167, "b": 13.139, "c": 18.851}, "sites": [["Cs", "4a", 0.2468, 0.1125, 0.4496], ["Cs", "4a", 0.2441, 0.8185, 0.3498], ["Zn", "4a", 0.0108, 0.0013, 0.1546], ["Ge", "4a", 0.0025, 0.5132, 0.8475], ["Ge", "4a", 0.2345, 0.5695, 0.5183], ["Ge", "4a", 0.2429, 0.5585, 0.1755], ["Te", "4a", 0.0082, 0.8827, 0.5462], ["Te", "4a", 0.0128, 0.8873, 0.7615], ["Te", "4a", 0.021, 0.1212, 0.2679], ["Te", "4a", 0.0307, 0.1238, 0.0428], ["Te", "4a", 0.238, 0.3732, 0.5445], ["Te", "4a", 0.2403, 0.3745, 0.3427], ["Te", "4a", 0.2454, 0.1335, 0.6527], ["Te", "4a", 0.2489, 0.3625, 0.1494]], "relaxed_in": "r²SCAN+rVV10", "starting_structure": "a measured one from the Crystallography Open Database"}, "notes_on_the_results": {"notes": ["The run of HISS didn't finish."]}, "run_times": {"this_calculation": ["HISS single point with band energies, unfinished (56 atoms, 4 k-points, bands at 3 k-points): 15 h on 32 vCPUs (AMD EPYC)."]}}